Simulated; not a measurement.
{"formula": "C12H13O9Rb", "space_group": "P-1", "property": "band gap", "method": {"name": "HSE06, without phonons or spin–orbit coupling, but for the values that name the coupling", "program": "dft", "known_error": "In our tests on crystals other than halides to which it gave 4 to 6 eV, HSE06 missed 14 measured band gaps by 0.4 eV on average, nearly always too narrow, and 28 edges of absorption by as much, either way."}, "notes": ["HSE06's band edges were sought on its k-mesh, at points where the ground state's bands lie at or near their edges, and where its own levels pointed to a narrower gap. So a place that symmetry doesn't fix is usually taken from those bands, and is only rough.", "Coordinates of k are in the reciprocal axes of the conventional cell."], "structure": {"cell": {"a": 8.076, "b": 9.593, "c": 9.591, "alpha": 117.82, "beta": 93.9, "gamma": 100.11}, "sites": [["Rb", "2i", 0.2097, 0.0616, 0.3178], ["H", "2i", 0.0003, 0.435, 0.8111], ["H", "2i", 0.0033, 0.3975, 0.5342], ["H", "2i", 0.0884, 0.8215, 0.4259], ["H", "2i", 0.1575, 0.1378, 0.989], ["H", "2i", 0.1721, 0.6961, 0.035], ["H", "2i", 0.2489, 0.8461, 0.5466], ["H", "2i", 0.2647, 0.6681, 0.3225], ["H", "2i", 0.2763, 0.5329, 0.4896], ["H", "2i", 0.2813, 0.4715, 0.9642], ["H", "2i", 0.3397, 0.0866, 0.7716], ["H", "2i", 0.4196, 0.8125, 0.9961], ["H", "2i", 0.5089, 0.6954, 0.7262], ["H", "2i", 0.4758, 0.4037, 0.074], ["C", "2i", 0.0067, 0.7501, 0.8951], ["C", "2i", 0.114, 0.4691, 0.627], ["C", "2i", 0.118, 0.4958, 0.7938], ["C", "2i", 0.1561, 0.6809, 0.9142], ["C", "2i", 0.2385, 0.2538, 0.753], ["C", "2i", 0.2575, 0.5415, 0.6036], ["C", "2i", 0.2686, 0.4364, 0.8371], ["C", "2i", 0.3091, 0.914, 0.8752], ["C", "2i", 0.3257, 0.7643, 0.8872], ["C", "2i", 0.3937, 0.6365, 0.7487], ["C", "2i", 0.4381, 0.5216, 0.8118], ["C", "2i", 0.4708, 0.5962, 0.3025], ["O", "2i", 0.0418, 0.2462, 0.2258], ["O", "2i", 0.0659, 0.1937, 0.9756], ["O", "2i", 0.1133, 0.1582, 0.6525], ["O", "2i", 0.21, 0.823, 0.4375], ["O", "2i", 0.2709, 0.0242, 0.9972], ["O", "2i", 0.3105, 0.5754, 0.2417], ["O", "2i", 0.3385, 0.9238, 0.7517], ["O", "2i", 0.362, 0.2094, 0.8059], ["O", "2i", 0.4641, 0.3, 0.5611]], "relaxed_in": "r²SCAN+rVV10", "starting_structure": "a measured one from the Crystallography Open Database"}, "values": {"band_gap_eV": 5.52, "gap_type": "indirect, but nearly direct", "valence_top_at": "near k = (0.31, 0.15, −0.33)", "conduction_bottom_at": "zone-boundary point k = (0.5, −0.5, 0)", "least_direct_gap_eV": 5.55, "least_direct_gap_at": "near k = (0.32, 0.03, −0.29)", "band_gap_with_spin_orbit_eV": 5.52}, "ground_state": {"method": "r²SCAN+rVV10", "program": "dft", "energy_above_hull_meV_per_atom": 152, "band_gap_eV": 4.47, "magnetic_order": "none"}, "notes_on_the_results": {"notes": ["Spin–orbit coupling doesn't change the gap in r²SCAN on this structure, and so is taken not to change HSE06's."]}, "run_times": {"this_property": ["HSE06 single point with band energies (70 atoms, 8 k-points, bands at 7 k-points): 46 s on 16 vCPUs (AMD EPYC).", "r²SCAN single point, 2 runs (70 atoms): 10 s (18 k-points) and 21 s (64 k-points) on 16 vCPUs (AMD EPYC).", "r²SCAN single point with band energies, 3 runs (70 atoms, 18 k-points): from 15 s (bands at 15 k-points) to 38 s (bands at 96 k-points) on 16 vCPUs (AMD EPYC), summing to 87 s.", "r²SCAN+SOC single point with band energies (70 atoms, 18 k-points, with a search for the band edges over many further k-points): 31 s on 16 vCPUs (AMD EPYC).", "Together these used 52 vCPU-minutes.", "Of these, the runs added for a study of the band edges with spin–orbit coupling (methods run: r²SCAN, r²SCAN+SOC) used 40 vCPU-minutes.", "A calculation may also rest on runs that weren't added for it."]}}